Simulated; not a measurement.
{"formula": "Pr3RuCl3", "space_group": "Pnma", "property": "plasma frequency and Fermi velocity", "method": {"name": "r²SCAN+rVV10", "program": "Our DFT code and BoltzTraP2 26.3.1", "known_error": "In our tests on 28 metals, its plasma frequencies missed the measured ones by 13% in the median and were mostly too high, most of all in the magnets Fe and FeSn, at 1.7 and 2.6 times the measured."}, "notes": ["BoltzTraP2 interpolated the bands from 233 irreducible k-points. The sums over the Fermi surface are at 300 K, without spin–orbit coupling. The plasma frequency is Drude's, unscreened. All electrons are taken to have one mean free path λ, which isn't calculated. Correlations that make electrons heavier are left out.", "These are the figures of the magnetic order that is given, and can change much with that order.", "The remaining notes are on the crystal's structure and ground state.", "Pr is calculated as trivalent, with its 4f electrons held in the core, so their moment and levels are left out. Its PAW file is pslibrary's, regenerated with an added f projector that was set by agreement with VASP.", "Without a U, r²SCAN+rVV10 can turn an insulating oxide or halide with moments into a metal."], "caution": "The crystal's structure or ground state is in some doubt; see the notes after the results.", "values": {"plasma_frequency_eV": 1.33, "rms_fermi_velocity_1e5_m_per_s": 2.44, "resistivity_times_mean_free_path_1e-16_ohm_m2": 73.8, "lowest_plasma_frequency_eV": 0.58, "highest_plasma_frequency_eV": 2.14, "resistivity_times_mean_free_path_along_best_axis_1e-16_ohm_m2": 29.5, "resistivity_times_mean_free_path_along_worst_axis_1e-16_ohm_m2": 315}, "structure": {"cell": {"a": 14.256, "b": 4.017, "c": 12.405}, "sites": [["Pr", "4c", 0.0906, 0.25, 0.1608], ["Pr", "4c", 0.0988, 0.25, 0.673], ["Pr", "4c", 0.3526, 0.25, 0.9129], ["Ru", "4c", 0.0145, 0.25, 0.4034], ["Cl", "4c", 0.0482, 0.25, 0.902], ["Cl", "4c", 0.2661, 0.25, 0.28], ["Cl", "4c", 0.283, 0.25, 0.5556]], "relaxed_in": "r²SCAN+rVV10", "starting_structure": "a measured one from the Crystallography Open Database"}, "ground_state": {"method": "r²SCAN+rVV10", "program": "our DFT code", "energy_above_hull_meV_per_atom": 0, "magnetic_order_without_4f_moments": "antiferromagnetic"}, "notes_on_the_results": {"notes": ["The plasma frequency is 2.14 eV along b, 0.65 along a and 0.58 along c, with a root mean square of 1.33. On their own k-mesh, these sums have 0.29 states per eV and atom at the Fermi level.", "The resistivity times λ is 29.5 × 10⁻¹⁶ Ω m² along b, 282 along a and 315 along c, with a harmonic mean of 73.8.", "The remaining notes are on the crystal's structure and ground state.", "Learned potentials relaxed some other structures of this formula and put them higher, and DFT didn't calculate them, so one may still be lower.", "Each spin is spread over several atoms or lies between them. The spin density's absolute value adds up to 0.79 μB per formula unit, and the moments within atomic spheres, without their signs, to 0.23. The state that counts as parallel spins has a net moment of 0.44 μB per formula unit, though part of that state's own spin density is opposed, so that its absolute value adds up to 0.77. DFT often gives a metal weak moments, outside its 4f shells, that the real one lacks, so this one's may not be real. In the real crystal, ordered 4f spins can induce such weak moments, and set their order."]}, "run_times": {"this_property": ["Our DFT code, r²SCAN+rVV10 single point with band energies, 5 runs (28 atoms, 132 k-points, spin-polarised): from 94 s (bands at 35 k-points) to 4.9 min (bands at 320 k-points) on 16 vCPUs (Intel Xeon), summing to 17 min.", "BoltzTraP2, band interpolation and Boltzmann transport, 3 runs (28 atoms, 18 bands): from 3 s (35 irreducible k-points) to 5 s (85 irreducible k-points) on 16 vCPUs (AMD EPYC), summing to 12 s.", "Together these used 4.6 vCPU-hours."]}}